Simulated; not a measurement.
{"formula": "C10H10N2O4", "space_group": "P2_1/c", "property": "effective masses", "method": {"name": "r²SCAN+rVV10 without spin–orbit coupling or phonons, as the bare bands' conductivity masses, averaged over each edge's carriers at 300 K", "program": "The DFT code and BoltzTraP2 26.3.1"}, "notes": ["A carrier's mass is the harmonic mean over directions.", "The distance to the next band is the least at one k-point, among the states within 0.1 eV of the edge.", "A density-of-states mass gives the effective density of states at 300 K, and can lie under the conductivity mass where a band isn't parabolic.", "Values are capped at 50 mₑ. A heavier mass is only rough, and the interpolation's noise can make it far too light.", "The remaining notes are on the crystal's structure and ground state.", "In a crystal of molecules, the gap in r²SCAN+rVV10 was typically 35 to 45% narrower than by G₀W₀ in our tests."], "caution": "Some of these results are doubtful; see the notes after them.", "structure": {"cell": {"a": 10.344, "b": 4.352, "c": 12.341, "beta": 113.49}, "sites": [["C", "4e", 0.0604, 0.014, 0.4913], ["C", "4e", 0.0877, 0.6817, 0.902], ["C", "4e", 0.1687, 0.223, 0.5567], ["C", "4e", 0.256, 0.6895, 0.3251], ["C", "4e", 0.4079, 0.7379, 0.8535], ["H", "4e", 0.1874, 0.7471, 0.2344], ["H", "4e", 0.2388, 0.0497, 0.8425], ["H", "4e", 0.4214, 0.4973, 0.8357], ["H", "4e", 0.4445, 0.6224, 0.298], ["H", "4e", 0.474, 0.7121, 0.4456], ["O", "4e", 0.0056, 0.6255, 0.3431], ["O", "4e", 0.212, 0.6186, 0.9015], ["N", "4e", 0.2631, 0.1131, 0.102]], "relaxed_in": "r²SCAN+rVV10", "starting_structure": "a measured one from the Crystallography Open Database"}, "values": {"electron_mass_mₑ": 2.8, "electron_masses_by_direction_mₑ": {"along b": 1.2, "along c": 4.8, "normal to the bc plane": "over 50"}, "electron_density_of_states_mass_mₑ": 3.8, "effective_density_of_conduction_states_at_300_K_per_cm3": 1.9e+20, "conduction_bottom_at": "Γ", "distance_to_the_next_conduction_band_eV": 0.0, "hole_mass_mₑ": 19, "hole_masses_by_direction_mₑ": {"at 15° from [10−1]": 9.6, "at 4° from [101]": 24, "along b": "over 50"}, "hole_density_of_states_mass_mₑ": 16, "effective_density_of_valence_states_at_300_K_per_cm3": 1.6e+21, "valence_top_at": "Γ", "distance_to_the_next_valence_band_eV": 0.0}, "ground_state": {"method": "r²SCAN+rVV10", "program": "dft", "energy_above_hull_meV_per_atom": 317, "magnetic_order": "none"}, "notes_on_the_results": {"notes": ["Electrons, whose edge lies at Γ: 1.16 mₑ along b, 4.78 along c and 120 normal to the bc plane, with a harmonic mean of 2.77. Their density-of-states mass, with all bands and valleys, is 3.84 mₑ. At the edge's own wavevector, the next band lies 0.13 eV higher. Among the states within 0.1 eV of the edge, that vertical distance falls to zero.", "Holes, whose edge lies at Γ: 9.57 mₑ at 15° from [10−1], 24.1 at 4° from [101] and 98 along b, with a harmonic mean of 19.2. Their density-of-states mass, with all bands and valleys, is 16.2 mₑ. At the edge's own wavevector, the next band lies 0.09 eV lower. Among the states within 0.1 eV of the edge, that vertical distance falls to zero.", "The remaining notes are on the crystal's structure and ground state.", "Its volume ends 7% smaller than in the measured structure from which it began. The calculation leaves out thermal and zero-point expansion.", "Another structure of this formula, a measured one (COD 2218458) in space group P2_12_12_1, made of separate C₅H₅O₂N molecules, lies 143 meV per atom below the crystal."], "on_the_method": {"known_error": "We have no test on crystals of molecules or on bands as narrow as its holes', whose masses depend strongly on the functional, and whose real carriers often hop as small polarons."}}, "run_times": {"this_property": ["r²SCAN+rVV10 single point with band energies, 6 runs (52 atoms, 18 k-points): from 6 s (bands at 1 k-point) to 42 s (bands at 320 k-points) on 16 vCPUs (AMD EPYC), summing to 2.6 min.", "BoltzTraP2, band interpolation and Boltzmann transport (52 atoms, 8 bands, 285 irreducible k-points): 4 s on 4 vCPUs (AMD EPYC).", "Together these used 42 vCPU-minutes."]}}